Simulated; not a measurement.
{"reaction": "WI6 → WI5 + I", "what": "Loss of I from tungsten hexaiodide as a radical, in the gas", "about": "Each species is calculated as one uncharged molecule in vacuum, in its lowest form found, whatever its form in a real solid, liquid or vapour. Molecules are chosen to fill series, and some have never been made.", "series": ["Loss of I from MI6 as a radical, in the gas", "Loss of X from WX6 as a radical, in the gas", "Loss of I from WIZ5 as a radical, in the gas", "Loss of I from WIₙ as a radical, in the gas"], "method": {"program": "The DFT code, in Gaussian basis sets, with all electrons and scalar relativity (X2C).", "structures": "Shapes, conformers and spins were searched with the learned potential OrbMol-v2. The lowest few of each spin were then relaxed in PBE0-D3(BJ), which also gave the harmonic vibrations. That used x2c-TZVPPall on C and H, and the energies' basis on other atoms.", "energies": "Single points on those structures, each with a search for lower electronic states, in x2c-TZVPPall (quadruple zeta from K on) with added diffuse functions, and with no counterpoise correction. Open shells are unrestricted, and so is a singlet where that lowers it. Each species has the spin that is lowest in ωB97M-V, which is the main method. ωB97M(2) is a double hybrid. Its second-order term can fail badly for a partly filled d shell, above all in the first row.", "CCSD(T)": "On restricted Hartree–Fock orbitals, in x2c-TZVPPall, plus MP2's change on going to x2c-QZVPPall with added diffuse functions. Hf to Hg instead have cc-pwCVTZ-PP and cc-pwCVQZ-PP, with core potentials. The valence is correlated, with any shells just under it, and the rest is frozen. It isn't extrapolated to a complete basis.", "thermal_terms": "An ideal gas at 1 bar, of rigid rotors with PBE0-D3(BJ)'s unscaled harmonic vibrations. The entropy of modes under about 100 cm⁻¹ is damped by Grimme's formula. Only one conformer counts, so entropies and free energies of floppy molecules are rough. All the methods share these terms, and the spin–orbit shift.", "charges_and_bond_orders": "Intrinsic charges and spin populations come from the DFT code's own form of intrinsic atomic orbitals, and bond orders are Wiberg–Mayer indices in similar orbitals.", "spin_orbit_coupling": "Its shift is that of self-consistent two-component PBE0, in a triple-zeta basis with spin–orbit core potentials on heavy atoms. A light degenerate radical has its first-order lowering instead, and a free F, Cl or Br atom has its hydride's shift plus that lowering (an atom's from the DFT code's built-in PBE atom)."}, "check_against_measurements": "On 30 measured transition metals' bond enthalpies (nearly all to F, Cl or methyl, and none of them to Zr or Hf), ωB97M-V is off by a mean of 18 kJ/mol (4.8%), and passes the marks that were set beforehand. Its changes between like molecules are 23% off, and 47 of the 49 clear ones have the right sign. The other methods' mean errors are PBE0-D3(BJ) 3.7%, r²SCAN-D4 6.2%, ωB97M(2) 5.3%, CCSD(T) 3.8% on 25. CCSD(T)'s leaves out 1 case with a free Cu atom or opposed spins, withheld by a rule made after this check showed that such values can be far off.", "check_of_the_search": "Of 139 random reactions that were searched again, with 2.5 times the effort and other random starts, 0 of 263 species and 2 of 32 saddles came out over 4 kJ/mol lower. The largest fall in a barrier was 41 kJ/mol (13%). The reaction enthalpies moved by a mean of 0.1 kJ/mol (0.04%). That leaves out 1 whose repeat hadn't ended.", "doubts": ["Some of these results are doubtful; see the notes after them."], "products_less_reactants": {"enthalpy_at_298_K_kJ_per_mol": {"ωB97M-V": 0.1, "PBE0-D3(BJ)": 62.4, "r²SCAN-D4": 77.4, "ωB97M(2)": 55.9, "CCSD(T)": 44.1}, "agreement": "The 5 values leave its sign open, as at least one is within 4 kJ/mol of zero. They span 77 kJ/mol.", "its_parts_kJ_per_mol": {"ωB97M-V electronic energy": 30.7, "spin–orbit shift": -29.5, "PBE0-D3(BJ) zero-point energy": -0.8, "heating to 298 K": -0.4}, "PBE0-D3(BJ)_entropy_at_298_K_J_per_mol_K": 157, "ωB97M-V_Gibbs_energy_at_1_bar_kJ_per_mol": {"298 K": -47, "500 K": -80, "700 K": -114}, "D3(BJ)_dispersion's_part_of_PBE0's_value_kJ_per_mol": 21.8}, "the_broken_bond_in_PBE0-D3(BJ)": {"ligand": "I", "distances_Å": {"W–I": 2.679}, "bond_order": 0.98, "relaxed_force_constant_N_per_m": 111, "ligand's_intrinsic_charge_e": -0.13, "ligand's_Bader_charge_e": -0.28, "electronic_energy_to_part_the_unrelaxed_fragments_kJ_per_mol": 188, "their_relaxation_afterwards_kJ_per_mol": {"the rest": -95, "the ligand": 0}}, "ceilings_on_the_rate": {"method": "A rough ceiling, as no path was searched: the equilibrium constant, times the rate at which the two products would rejoin if every collision of hard spheres 5 Å across did so, and at most kT/h. A barrier to rejoining, a change of spin or the need to line up makes the real rate lower, perhaps by powers of ten. It's the forward rate alone, in the high-pressure limit, so a small molecule at a reactor's pressure can be far slower, and a surface far faster. The rates aren't checked against measurements, and an error of 10 kJ/mol changes one 8-fold at 300 °C. The methods share their entropies, whose error can be tenfold too, and isn't in the spread.", "200 °C": {"log10_of_the_rate_per_s": {"ωB97M-V": 13.0, "PBE0-D3(BJ)": 11.0, "r²SCAN-D4": 9.4, "ωB97M(2)": 11.8, "CCSD(T)": 13.0}, "spread_across_methods_in_powers_of_ten": 3.6, "at the cap that kT/h sets": ["ωB97M-V", "CCSD(T)"]}, "300 °C": {"log10_of_the_rate_per_s": {"ωB97M-V": 13.1, "PBE0-D3(BJ)": 12.3, "r²SCAN-D4": 10.9, "ωB97M(2)": 12.9, "CCSD(T)": 13.1}, "spread_across_methods_in_powers_of_ten": 2.2, "at the cap that kT/h sets": ["ωB97M-V", "CCSD(T)"]}, "400 °C": {"log10_of_the_rate_per_s": {"ωB97M-V": 13.1, "PBE0-D3(BJ)": 13.1, "r²SCAN-D4": 12.0, "ωB97M(2)": 13.1, "CCSD(T)": 13.1}, "spread_across_methods_in_powers_of_ten": 1.2, "at the cap that kT/h sets": ["ωB97M-V", "ωB97M(2)", "CCSD(T)"]}}, "species": [{"species": "WI6", "name": "tungsten hexaiodide", "formula": "I6W", "spin": "singlet", "starts_relaxed": {"by the learned potential": 16, "by DFT, until clearly higher": 3}, "in_PBE0-D3(BJ)": {"bonds_to_the_centre": [{"ligand": "I", "count": 6, "distances_Å": {"W–I": 2.678}, "bond_order": 0.98, "relaxed_force_constant_N_per_m": 111, "ligand's_intrinsic_charge_e": -0.13}], "angles_degrees": {"I–W–I": [90, 180]}, "centre's_charge_e": {"intrinsic": 0.78, "Bader": 1.66}, "dipole_moment_D": 0.01, "highest_filled_level_eV": -7.17, "orbital_gap_eV": 2.15, "zero_point_energy_kJ_per_mol": 9.4, "entropy_at_298_K_J_per_mol_K": 518, "strongest_harmonic_infrared_bands_[cm⁻¹,km/mol]": [[182, 268]], "atoms_Å": "W 0.000 0.000 0.000; I -0.745 -0.132 2.569; I 0.746 0.132 -2.569; I 0.401 -2.648 -0.019; I 2.542 0.379 0.756; I -2.541 -0.379 -0.756; I -0.400 2.648 0.020"}}, {"species": "WI5", "name": "tungsten pentaiodide", "formula": "I5W", "spin": "doublet", "⟨S²⟩_in_ωB97M-V": 0.766, "starts_relaxed": {"by the learned potential": 16, "by DFT, until clearly higher": 6}, "in_PBE0-D3(BJ)": {"bonds_to_the_centre": [{"ligand": "I", "count": 2, "distances_Å": {"W–I": 2.629}, "bond_order": 1.02, "relaxed_force_constant_N_per_m": 118, "ligand's_intrinsic_charge_e": -0.15}, {"ligand": "I", "count": 2, "distances_Å": {"W–I": 2.655}, "bond_order": 0.98, "relaxed_force_constant_N_per_m": 134, "ligand's_intrinsic_charge_e": -0.19}, {"ligand": "I", "count": 1, "distances_Å": {"W–I": 2.547}, "bond_order": 1.21, "relaxed_force_constant_N_per_m": 130, "ligand's_intrinsic_charge_e": -0.01}], "angles_degrees": {"I–W–I": [87, 99, 114, 133, 163]}, "centre's_charge_e": {"intrinsic": 0.69, "Bader": 1.46}, "centre's_intrinsic_spin_population": 1.0, "dipole_moment_D": 1.86, "highest_filled_level_eV": -6.66, "orbital_gap_eV": 2.15, "zero_point_energy_kJ_per_mol": 8.6, "entropy_at_298_K_J_per_mol_K": 494, "strongest_harmonic_infrared_bands_[cm⁻¹,km/mol]": [[200, 55], [214, 25], [232, 26]], "atoms_Å": "W 0.000 0.000 0.000; I -1.894 -0.231 -1.808; I -1.641 -1.280 1.649; I 0.390 1.701 1.965; I 1.816 -1.776 -0.190; I 1.069 1.839 -1.589"}}, {"species": "I", "name": "iodine atom", "formula": "I", "smiles": "[I]", "spin": "doublet", "⟨S²⟩_in_ωB97M-V": 0.753}], "notes_on_the_results": {"doubts": ["ωB97M-V's reaction energy is 44 kJ/mol below CCSD(T)'s 75 (both electronic), so the main value is unsure."]}, "run_times": ["search over shapes, conformers and spins, with the learned potential OrbMol-v2, 2 runs (6 to 7 atoms): 14 to 15 s each on 4 vCPUs (AMD EPYC, Intel Xeon).", "PBE0-D3(BJ) relaxations and vibrations, in the DFT code (7 atoms): 1,229 s on 16 vCPUs (AMD EPYC).", "single points in four functionals, with PBE0's charges and bond orders, in the DFT code (7 atoms): 668 s on 16 vCPUs (AMD EPYC).", "PBE0-D3(BJ) relaxations and vibrations, in the DFT code (6 atoms): 9,243 s on 8 vCPUs (AMD EPYC).", "single points in four functionals, with PBE0's charges and bond orders, in the DFT code (6 atoms): 669 s on 8 vCPUs (AMD EPYC).", "PBE0-D3(BJ) relaxations and vibrations, in the DFT code (1 atoms): 6 s on 4 vCPUs (AMD EPYC).", "single points in four functionals, with PBE0's charges and bond orders, in the DFT code (1 atoms): 7 s on 4 vCPUs (AMD EPYC).", "PBE0 single points without and with spin–orbit coupling, in the DFT code, 2 runs (6 to 7 atoms): 133 to 234 s each on 8 vCPUs (AMD EPYC).", "CCSD(T) in a triple-zeta basis, and MP2 in a quadruple-zeta one, in the DFT code, 2 runs (6 to 7 atoms): 119 to 213 s each on one H200.", "PBE0 single points without and with spin–orbit coupling, in the DFT code (1 atoms): 4 s on 4 vCPUs (AMD EPYC).", "CCSD(T) in a triple-zeta basis, and MP2 in a quadruple-zeta one, in the DFT code (1 atoms): 5 s on 4 vCPUs (AMD EPYC).", "PBE0-D3(BJ) single points of the two unrelaxed fragments, in the DFT code (6 atoms): 136 s on 8 vCPUs (AMD EPYC)."]}